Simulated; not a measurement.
{"formula": "LaMgPt2Si2", "space_group": "P-3m1", "property": "optical response and colour of a metal", "method": {"name": "r²SCAN", "program": "dft", "known_error": "In our tests on 21 metals, its reflectance near 633 nm missed the measured one by 4 percentage points in the median, but by 19 to 28 in copper, TiN and AuAl₂, and in an earlier test by 38 in VN."}, "notes": ["The spectrum is that of independent particles, without local fields or spin–orbit coupling. The free electrons' damping isn't calculated, but taken as 0.1 eV. The transitions between bands are smeared by 0.1 eV, and their lifetimes, which would smooth peaks and dips, are left out.", "A reflectance is a flat surface's at normal incidence, and the colour is that of its mirror reflection in daylight. They and ε are means over polarisations. The film is free-standing and has that mean ε, and the sunlight is AM1.5G. The sphere is far smaller than the wavelength, and a value for a range is a mean over photon energy.", "r²SCAN misplaces the f levels of La, so the transitions from or to them are unreliable.", "The lowest plasmon is taken as the first energy at which ε₁ rises through zero with an ε₂ under 2, or under 5 if that zero is sharp. The strongest peak of energy loss can lie far higher. Over 8 eV ε₁ often grazes zero, so the plasmon can be many eV wide, and another zero could have counted. Its energy hasn't been tested against measurement."], "values": {"unscreened_plasma_energy_of_free_electrons_eV": 5.12, "least_unscreened_plasma_energy_over_polarisations_eV": 3.38, "polarisation_of_plasmon_and_onset": "across c", "lowest_plasmon_eV": 15.05, "interband_onset_eV": null, "reflectance_percent": {"450 nm": 42, "550 nm": 42, "633 nm": 45, "650 nm": 48}, "permittivity_at_633_nm": {"ε1": 0.9, "ε2": 10}, "interband_ε2": {"0.5 eV": 34, "0.75 eV": 32, "1 eV": 20, "1.25 eV": 15, "1.5 eV": 12, "2 eV": 9.9, "3 eV": 8.9, "5 eV": 8.7}, "colour_CIELAB": {"L*": 71, "a*": 1, "b*": 2, "C*": 2}, "sunlight_absorbed_by_an_opaque_piece_percent": 44, "daylight_through_a_10_nm_film_percent": 36, "width_of_hyperbolic_range_eV": 0.0, "absorption_of_a_small_sphere_in_water_um2_per_um3": {"400 to 700 nm": 21, "700 to 1350 nm": 6.7}, "mean_interband_ε2_from_800_to_2500_nm": 22}, "structure": {"cell": {"a": 4.261, "c": 7.154}, "sites": [["La", "1a", 0, 0, 0], ["Mg", "1b", 0, 0, 0.5], ["Pt", "2d", "1/3", "2/3", 0.3127], ["Si", "2d", "1/3", "2/3", 0.6976]], "relaxed_in": "r²SCAN", "starting_structure": "a calculated one from the Alexandria database"}, "ground_state": {"method": "r²SCAN", "program": "dft", "energy_above_hull_meV_per_atom": 27, "magnetic_order": "none"}, "notes_on_the_results": {"notes": ["The free electrons' plasma energy is 5.12 eV (5.8 across c and 3.4 along c). The plasmon is given for light polarised across c, where the crystal conducts best. That polarisation's ε₁ first rises through zero at 2.13 eV, but with an ε₂ of 8.6 that is too damped to count as a plasmon. The lowest zero that is sharp, or has little loss, is the plasmon at 15.05 eV.", "For light polarised across c, the ε₂ of the transitions between bands is already over 1 at 0.3 eV, the lowest energy that is looked at, so no onset is given. A clear window, in which it stays under 1 just above the plasmon, is looked for only where the plasmon lies under 5 eV.", "At 633 nm, by axis, ε is −2.4 + 7.9i across c and 7.5 + 15i along c. Depending on the polarisation, it reflects 46% across c and 43% along c, a contrast of 3 points.", "The absorption of a small sphere of it in water has no strong, clear peak between 0.5 and 5 eV, but rises to 51 μm² per μm³ by 5 eV. The sphere's plasmon needs ε₁ near −3.5 and a small ε₂.", "From 0.95 eV to 2.13 eV, ε₁ is negative for one polarisation and positive for another, and that is the widest of several such stretches. But to count as hyperbolic it has to be larger in size than ε₂ in both, and no such range is 0.05 eV wide. Within that stretch it comes nearest at 1.56 eV, where ε is −12 + 11i across c and 10 + 14i along c."]}, "run_times": {"this_property": ["r²SCAN single point with independent-particle optics (6 atoms, 600 k-points, 90 bands, k·p interpolation between the k-points): 73 s on 4 vCPUs (AMD EPYC)."]}}